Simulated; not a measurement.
{"step": "Ni(acac)2* → Ni(acac)* + acac*", "covered_by": "acac*, 2 in the cell, or 1.3 a nm²", "abbreviations": {"acac": "acetylacetonate, C5H7O2"}, "face": "NiSi(111)", "about": "Part of a network of reactions for the thermal atomic layer deposition of NiSi on itself. The slab was cut from the crystal at rev-vdW-DF2's lattice (a = 5.156, b = 3.364, c = 5.600 Å), and is 8.2 Å thick, with its lowest 57% of atoms held and Ni and Si outermost. In rev-vdW-DF2 it had the lowest surface energy, by only 1 to 3%, of 39 endings of 9 low-index faces that aren't polar, each in its smallest cell, at chemical potentials midway between those of the film's equilibria with its two neighbouring solids. In rev-vdW-DF2's tests of this slab with Cl, CO and an adatom, a finer k-mesh than the energies' moved an energy of adsorption by up to 0.01 eV (0.8%), a wider cell (where the site was the same) by 0.009 eV (0.7%), and more held layers by 0.03 eV (2.3%), where the percentages are of those energies' mean size.", "method": "Plane-wave PAW DFT in our DFT code. rev-vdW-DF2 made the structures and vibrations, from starts that learned potentials proposed, and r²SCAN+rVV10, optB88-vdW and RPBE are single points on those structures. optB88-vdW is close kin to rev-vdW-DF2, so their agreement shows little. RPBE has no dispersion, so it binds large fragments too weakly, to the slab and to each other. A star marks what is adsorbed. Energies are electronic, with no zero-point energy unless they say so. PET-MAD ran with D3 dispersion. The slab is Ni56Si64, with its lowest 68 atoms held, in a cell of 1.54 nm² by 25 Å, with a dipole correction. Its k-mesh is 2×2 shifted for structures and 3×3 shifted for energies, which are extrapolated from a Gaussian smearing of 0.2 eV. Each energy had a search for lower electronic states. rev-vdW-DF2's also tested for a magnet, and the other methods have spin only where it found one. In a bond or a structure the slab's atoms are marked (s) and the layer's (l), and z is from the slab's highest atom under the layer alone. Atoms count as bonded within 1.22 times the sum of their covalent radii plus 0.1 Å, and hollows of different stacking aren't told apart. Wavenumbers are with the slab held still, so by the reduced mass the stretch of a bond to one of its atoms is too low, by up to about half where that atom is much the lighter. The layer is held still too, so the stretch of a heavy atom's bond to one of its light atoms can be several times too low. The layer's copies are spectators, and whatever the equation names is added to them. Every structure has that same count, which stay whole on the slab but are arranged anew, and its energy is taken against the layer alone, as its own search arranged it, which needn't be the lowest way. What is added can squeeze the spectators into the rest of a small cell, which can cost more than on a wide face at this coverage. Only a metal atom that is added, bare or in a complex, may bond to spectators, and not if one of its ligands is their like. Any other bond to one counts as another species, and so as another step. Whether such a layer would form, or last at a process's temperature, isn't tested here. Each reactant and product is at its lowest found, in a cell of its own with the whole layer. But Ni(acac)2* was sought by landing the free molecule, so a lower form may lie behind a barrier. A path may pass through such a form, and the values still count from the given one.", "the_layer_alone_in_rev-vdW-DF2": {"copies_by_their_bonds": {"C to 1 Ni; C to 1 Si; O to 1 Si (×2)": 2}}, "search": "The learned potential PET-MAD began 32 scans, tried tops in 80 further arrangements of the spectators, and refined the lowest. DFT tried 2 of its lowest paths, and a lower one may exist. Moves between sites, of the spectators too, are taken to be faster than the step.", "known_errors": ["Against 15 barriers of small molecules on Ru, Rh, Ir and NiAl, derived from measurements (three are those of functionals that match molecular beams, one of them RPBE), the mean absolute error was 0.41 eV (46% of the mean size) in rev-vdW-DF2, 0.50 (55%) in r²SCAN+rVV10, 0.35 (39%) in optB88-vdW and 0.16 (18%) in RPBE. On average rev-vdW-DF2 put the 7 from the gas 0.56 eV (77%) too low, the 5 splittings on the surface 0.29 eV (31%) too low and the 3 recombinations 0.28 eV (22%) too high. In rev-vdW-DF2, 29 differences between them of over 0.2 eV (0.87 on average) were 58% off, and 86% had the right sign. So rev-vdW-DF2 missed our pass mark (0.2 eV and 25%, with differences under 50% off and 85% right in sign). RPBE met it. Trends between faces are barely tested. No measured case had a halogen, a precursor or a large ligand, or was on Mo or a silicide.", "In all 26 whole reactions that were checked against tabulated enthalpies (of metal halides, carbonyls and RuO₄), all four methods put the way from the gaseous precursor to the film too far uphill, by a mean 1.6 to 1.9 eV a molecule (47% to 57% of the mean size). Their spread doesn't show this error, and how it's shared among the steps is unknown.", "That check is of clean faces. Among spectators only two values were checked, water's binding among O on Ru and CO's barrier to burning among O on Rh (with 0.44 of a layer, against the measured 0.5), and the mean absolute error was 0.18 eV (20% of the mean size) in rev-vdW-DF2, 0.33 (37%) in r²SCAN+rVV10, 0.18 (21%) in optB88-vdW and 0.27 (30%) in RPBE. These are too few for a pass.", "A lower arrangement may exist. A fragment that is no step's reactant has seldom had such a start.", "Of 161 random states and tops on covered faces, a search twice as long from another seed found one lower by over 0.1 eV for 29 (18%), by 1.12 eV at most, and only a higher one for 25. It found one for 1 of the 2 that had none.", "In 14 random cases with no spin in the narrower cells, VASP's r²SCAN+rVV10 gave the saddles' heights over their two ends within 0.008 eV of this program's on average (1.0% of their mean size), and 0.04 eV at worst."], "outcome": "The top is a saddle that was converged on DFT's forces, with a negative curvature along its mode. DFT relaxations from its two sides gave the structures before and after it. Those could stop at 0.05 eV/Å, so either may be a shelf and no true minimum.", "top_above_the_reactants_eV": {"covered": {"rev-vdW-DF2": 0.21, "r²SCAN+rVV10": 0.24, "optB88-vdW": 0.19, "RPBE": 0.08, "range": "0.16 eV, 89% of their mean size (0.05 eV without RPBE)"}, "clean": {"rev-vdW-DF2": 0.05, "r²SCAN+rVV10": -0.23, "optB88-vdW": 0.07, "RPBE": 0.22}}, "top_above_the_free_molecule_eV": {"covered": {"rev-vdW-DF2": -1.55, "r²SCAN+rVV10": -1.7, "optB88-vdW": -1.95, "RPBE": 0.95, "range": "2.90 eV, 189% of their mean size (0.40 eV without RPBE)", "signs": "differ, but only by RPBE's"}, "clean": {"rev-vdW-DF2": -2.42, "r²SCAN+rVV10": -3.09, "optB88-vdW": -2.58, "RPBE": 0.21}}, "rise_of_the_top_from_the_clean_face_eV": {"rev-vdW-DF2": 0.87, "r²SCAN+rVV10": 1.38, "optB88-vdW": 0.64, "RPBE": 0.74, "range": "0.74 eV, 82% of their mean size (0.74 eV without RPBE)", "signs": "agree"}, "entrance": "PET-MAD pressed the molecule through the layer onto the slab and lifted it off in several ways, and DFT relaxed only the highest point of the lowest one or two, with the height of its centre held and springs that keep its bonds from stretching far, which can raise it. A point whose layer then moved by over 0.8 Å is passed over, so the easiest way in may be lower. It lay 4.6 Å from the slab, and at -0.15 eV against the free molecule in rev-vdW-DF2. So no clear barrier over the gas was seen, but the potential may hide one further in. The layer moved by up to 0.3 Å in that relaxation, so a point further in may lie higher.", "rates": {"about": "By transition-state theory, at kT/h over the highest in free energy of the top and the two sides, with no tunnelling, diffusion or count of equivalent paths. Where two fragments meet, a constant is per site, and is to be multiplied by both coverages. The adsorbate's atoms vibrate harmonically on a rigid slab, with imaginary modes and those under 50 cm⁻¹ raised to that, which understates the entropy of what is loosely bound. They leave out the layer's own vibrations and the entropy of its arrangements. The products apart have no energy here, so no rise to them is counted.", "°C": [200, 300, 400], "forward": {"rev-vdW-DF2_zero_point_change_to_the_top_eV": 0.01, "rev-vdW-DF2_prefactor_over_the_top_at_300_°C_per_s": "1.6e+12", "log10_rate_constant_per_s": {"rev-vdW-DF2": [9.9, 10.3, 10.6], "r²SCAN+rVV10": [9.6, 10.0, 10.4], "optB88-vdW": [10.2, 10.5, 10.8], "RPBE": [11.4, 11.5, 11.6], "range": [1.8, 1.5, 1.2], "range_without_RPBE": [0.6, 0.5, 0.4]}}, "from_the_gas": {"about": "Of an ideal gas that is trapped at every collision, and then either leaves or takes this step, on 15 sites a nm². It assumes a free way to where the path begins, which may be a ready hole in the layer, so the real chance may be orders of magnitude lower.", "collisions_per_site_and_s_at_10_Pa": [5000.0, 4600.0, 4200.0], "log10_chance_per_collision_if_the_way_in_is_free": {"rev-vdW-DF2": [0.0, 0.0, 0.0], "r²SCAN+rVV10": [0.0, 0.0, 0.0], "optB88-vdW": [0.0, 0.0, 0.0], "RPBE": [-18.8, -17.0, -15.7], "range": [18.8, 17.0, 15.7], "range_without_RPBE": [0.0, 0.0, 0.0]}}}, "in_rev-vdW-DF2": {"apart": {"Ni(acac)2*": "Ni to 1 Ni and 3 Si; C to 1 Si (×2); O to 1 Si (×2)"}, "along_the_path": {"before": {"eV_against_the_top_on_the_structures_mesh": -0.21, "parting_Ni1–O15_Å": 2.05, "bonded": "Ni to 1 Ni and 3 Si; C to 1 Si (×2); O to 1 Si (×2)"}, "top": {"eV_against_the_top_on_the_structures_mesh": 0.0, "parting_Ni1–O15_Å": 2.73, "bonded": "Ni to 1 Ni and 2 Si; C to 1 Si (×2); O to 1 Si (×2)"}, "after": {"eV_against_the_top_on_the_structures_mesh": -0.02, "parting_Ni1–O15_Å": 3.02, "bonded": "Ni to 2 Ni and 2 Si; C to 1 Si (×2); O to 1 Si (×2)"}}, "at_the_top": {"bonds_to_the_slab_Å": {"Ni1–Si(s)": [2.15, 2.28], "Ni1–Ni(s)": [2.46], "C6–Si(s)": [2.0], "O7–Si(s)": [1.69], "O15–Si(s)": [1.73], "C22–Si(s)": [2.09]}, "own_bonds_Å": {"C2–C6": 1.53, "C6–O7": 1.45, "C6–C8": 1.5, "C8–C10": 1.35, "C10–C11": 1.5, "C10–O15": 1.37, "C16–C20": 1.5, "Ni1–O21": 2.01, "C20–O21": 1.25, "C20–C22": 1.49, "C22–C24": 1.5, "C24–C25": 1.5, "Ni1–O29": 2.09, "C24–O29": 1.25}, "bader_charge_e": -2.76, "bader_charges_e": {"Ni1": 0.11, "C2": 0.02, "C6": -0.06, "O7": -1.3, "C8": -0.04, "C10": 0.49, "C11": 0.03, "O15": -1.35, "C16": 0.01, "C20": 0.86, "O21": -1.1, "C22": -0.46, "C24": 0.87, "C25": 0.0, "O29": -1.1}, "work_function_eV": {"the_layer_alone": 4.22, "with_it": 3.34}, "wavenumbers_cm-1": "49 81 94 100 108 112 120 139 144 149 174 175 181 188 201 214 234 245 251 254 273 294 296 329 349 360 417 445 447 497 499 560 579 603 619 655 674 768 848 853 865 884 941 947 956 983 1005 1007 1014 1025 1032 1061 1129 1132 1166 1209 1266 1297 1329 1332 1340 1355 1398 1399 1408 1410 1412 1419 1430 1432 1533 1581 1612 2910 2923 2926 2944 2976 2982 2989 2991 3000 3003 3037 3043 3058 3062", "to_the_nearest_spectators_Å": ["H12–O(l) 2.37", "O7–H(l) 2.51"], "structure_Å": "Ni1 0.00 0.00 1.25; C2 6.03 -0.31 2.60; H3 6.57 0.47 2.03; H4 5.63 0.14 3.53; H5 6.75 -1.10 2.87; C6 4.90 -0.89 1.77; O7 4.03 0.19 1.37; C8 4.08 -1.81 2.63; H9 4.53 -2.08 3.59; C10 2.76 -2.05 2.50; C11 1.86 -2.50 3.61; H12 1.26 -3.37 3.30; H13 2.41 -2.70 4.53; H14 1.13 -1.69 3.81; O15 2.05 -1.80 1.35; C16 0.12 3.41 3.63; H17 1.07 3.24 4.16; H18 0.23 4.31 2.99; H19 -0.70 3.61 4.33; C20 -0.18 2.24 2.75; O21 0.66 1.32 2.62; C22 -1.51 2.14 2.09; H23 -2.13 3.04 2.21; C24 -2.16 0.92 2.67; C25 -3.46 1.07 3.40; H26 -4.16 1.67 2.80; H27 -3.89 0.09 3.62; H28 -3.29 1.62 4.35; O29 -1.61 -0.20 2.57; Si(s) -0.25 -0.95 -0.66; Ni(s) 1.13 1.27 -0.52; Si(s) -1.16 1.60 0.11; Si(s) 5.65 -1.58 0.04; Si(s) 3.35 0.45 -0.15; Si(s) 2.45 -2.49 -0.18; O(l) -0.16 -4.35 1.69; H(l) 4.40 2.24 2.78"}}, "notes": ["Ni(acac)2* is bound differently on the clean face (Ni to 1 Si; C to 1 Si; O to 1 Si (×2)), so the two faces' values are of unlike states.", "On the clean face, the reactants are still whole on both sides of the saddle, so it only changes how they're bound. ", "The two faces' tops are bound in unlike ways, so their difference includes a change of path.", "Where a top lies below the reactants or the products, the barrier is only the rise to the higher of those.", "In RPBE the reactant lies above the free molecule at this structure, so barriers and rates from that state mean little there."], "doubts": ["Some of these results are doubtful; see the notes after them."], "notes_on_the_results": {"doubts": ["On a rigid slab the saddle has no imaginary mode, so its lowest one is left out of the rates."]}, "run_times": ["a search for a fragment's layers with the learned potential PET-MAD (190 atoms): 1,984 s on 16 vCPUs (AMD EPYC).", "anneals by molecular dynamics, and relaxations with a learned potential, and not DFT (148 atoms): 130 s on one shared H100.", "relaxations with a learned potential, and not DFT (148 atoms): 3 s on one shared H100.", "rev-vdW-DF2 relaxation of a slab in our DFT code, 4 runs (148 atoms): 270 to 532 s each on 16 vCPUs (AMD EPYC).", "rev-vdW-DF2 single point on a slab in our DFT code, with a search for lower electronic states, 4 runs (148 to 177 atoms): 76 to 934 s each on 16 vCPUs (AMD EPYC, Intel Xeon).", "a search for a fragment's poses with the learned potential PET-MAD (149 atoms): 3,573 s on 16 vCPUs (AMD EPYC).", "a search for a step's saddles with the learned potential PET-MAD, 2 runs (149 to 177 atoms): 4,049 to 4,903 s each on 16 vCPUs (AMD EPYC).", "a search for a fragment's poses among spectators with the learned potential PET-MAD (177 atoms): 2,500 s on 16 vCPUs (Intel Xeon).", "rev-vdW-DF2 search for a saddle and its ends in our DFT code, with the learned potential PET-MAD choosing the steps (177 atoms): 2,142 s on 16 vCPUs (Intel Xeon).", "r²SCAN+rVV10 single point on a slab in our DFT code, with a search for lower electronic states, 2 runs (148 to 177 atoms): 297 to 622 s each on 16 vCPUs (AMD EPYC, Intel Xeon).", "optB88-vdW single point on a slab in our DFT code, with a search for lower electronic states, 2 runs (148 to 177 atoms): 91 to 110 s each on 16 vCPUs (AMD EPYC).", "RPBE single point on a slab in our DFT code, with a search for lower electronic states, 2 runs (148 to 177 atoms): 115 to 450 s each on 16 vCPUs (AMD EPYC, Intel Xeon).", "rev-vdW-DF2 force constants of an adsorbate by finite differences in our DFT code, 5 runs (177 atoms): 1,188 to 3,419 s each on 16 vCPUs (AMD EPYC, Intel Xeon)."]}